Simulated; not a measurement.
{"formula": "Nb2O5", "space_group": "C2/m", "property": "spin–orbit splittings at the band edges", "method": {"name": "r²SCAN with spin–orbit coupling", "program": "dft", "known_error": "In our tests on 11 semiconductors with no atom heavier than tellurium, r²SCAN's split-off energies were typically 5% under the measured ones (in Carrier and Wei, arXiv:cond-mat/0403409), while its gaps are usually too narrow, and its spin splittings have had only one test against measurement (Sakano et al., arXiv:1205.3005)."}, "notes": ["The bands, and so the gap, were made self-consistent with spin–orbit coupling, with no atom moved.", "The crystal has an inversion, which with time reversal keeps every level twofold, so no band's spins are split.", "Coordinates of k are in the reciprocal axes of the conventional cell.", "The remaining notes are on the crystal's structure and ground state.", "The gap in r²SCAN is typically 20 to 30% too narrow, by our tests."], "values": {"r²SCAN_gap_without_the_coupling_eV": 2.14, "r²SCAN_gap_with_the_coupling_eV": 2.14, "valence_top_at": "zone-boundary point k = (0.5, 0.5, 0)", "conduction_bottom_at": "Γ", "valence_spin_splitting_meV": 0, "valence_spin_splitting_coefficient_α_eV_Å": 0, "conduction_spin_splitting_meV": 0, "conduction_spin_splitting_coefficient_α_eV_Å": 0}, "measured": ["Measured on Nb2O5 (amorphous): band gap 3.4 eV.", "Measured on Nb2O5 (U3O8 type): band gap 3.3 eV."], "structure": {"cell": {"a": 28.752, "b": 3.8, "c": 17.712, "beta": 125.08}, "sites": [["Nb", "4i", 0.0203, 0, 0.3707], ["Nb", "4i", 0.0613, 0, 0.1015], ["Nb", "4i", 0.0751, 0, 0.9024], ["Nb", "4i", 0.1122, 0, 0.6332], ["Nb", "4i", 0.1548, 0, 0.3714], ["Nb", "4i", 0.2079, 0, 0.9021], ["Nb", "4i", 0.2476, 0, 0.6325], ["Nb", "4i", 0.3417, 0, 0.8994], ["O", "4i", 0.015, 0, 0.9403], ["O", "4i", 0.0246, 0, 0.7828], ["O", "4i", 0.0522, 0, 0.6481], ["O", "4i", 0.0652, 0, 0.5004], ["O", "4i", 0.0919, 0, 0.3687], ["O", "4i", 0.102, 0, 0.2238], ["O", "4i", 0.1298, 0, 0.0742], ["O", "4i", 0.1447, 0, 0.9132], ["O", "4i", 0.1689, 0, 0.7802], ["O", "4i", 0.1875, 0, 0.6371], ["O", "4i", 0.2082, 0, 0.5012], ["O", "4i", 0.23, 0, 0.3581], ["O", "4i", 0.2734, 0, 0.0615], ["O", "4i", 0.2855, 0, 0.9148], ["O", "4i", 0.3041, 0, 0.7764], ["O", "4i", 0.3311, 0, 0.6404], ["O", "4i", 0.3764, 0, 0.3557], ["O", "4i", 0.4114, 0, 0.0551], ["O", "4i", 0.4255, 0, 0.9113], ["O", "4i", 0.4808, 0, 0.6472]], "relaxed_in": "r²SCAN", "starting_structure": "a calculated one from the Materials Project"}, "ground_state": {"method": "r²SCAN", "program": "dft", "energy_above_hull_meV_per_atom": 0, "magnetic_order": "none"}, "notes_on_the_results": {"notes": ["Without the coupling, neither edge is a threefold level that lies clear of the other bands, so no split-off energy is given."]}, "run_times": {"this_property": ["r²SCAN+SOC single point with band energies (56 atoms, 20 k-points, with a search for the band edges over many further k-points): 72 s on 16 vCPUs (AMD EPYC)."]}}